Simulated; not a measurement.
{"material": "amorphous SiO₂/largely crystalline HfO₂ with an oxide layer of 75% Cs and 25% Ga", "family": "dipole layers between amorphous silica and largely crystalline hafnia", "design": {"dopant": "Ga", "codopant": "Cs", "share": 75}, "added_cations_1e14_per_cm2": {"Cs": 5.44, "Ga": 1.81}, "method": "Learned potentials made this structure. NEP89 quenched the two films, and PET-MAD relaxed them, and then, with every mass set to 25 u, melted the middle of the stack at 5000 K, held it at 3200 K for 4.5 ps, cooled it to 1400 K in 9 ps and then to 100 K, and relaxed it. r²SCAN at 500 eV (PAW, Γ point, dipole correction) then relaxed it for up to 12 steps, towards 0.12 eV/Å. Atoms tagged 0 stayed where the potentials put them, and those tagged 2 moved as one body. The undoped stacks' and crystalline oxides' values were calculated beforehand in the DFT code, with the same PAW files. A threshold shift is the vacuum step of a blank, which is the same stack with a layer of HfO₂, less this stack's.", "check_against_measurements": "This method missed its check: for six elements, differences between mean shifts were 0.32 V off, where 0.25 was allowed and predicting no change gives 0.44. That supports a large change's direction, and not its size. The other quantities are unchecked. No measured shift was compared for Cs. No measured shift was compared for Ga.", "limits": "There is no silicon channel, gate metal or fixed charge, and the layer was put at the interface by hand. The potentials have no explicit long-range electrostatics. PET-MAD's energies favour large dipoles more than r²SCAN's do, so it probably exaggerates differences between layers. The slab's free faces can set its gap. The melt's height is fixed by an assumed volume for each oxide, which the added thickness mostly repeats.", "note": "This is one small glass. Its step scatters from glass to glass by 0.6 to 1.2 V, depending on the layer, so only the mean of many is a prediction. A state's shares are as the DFT code divides it among the atoms, and another division would give other shares.", "zero_of_the_shifts": "The blank only adds HfO₂ to HfO₂, which should shift nothing, yet its vacuum step lies 0.26 ± 0.05 V from that of the stack with no layer, for an unknown cause. So the zero of these shifts is unsure by about that much, and those from the blank were mostly more negative than the measured ones.", "threshold_shift_of_all_cells_V": {"mean": -1.679, "standard_error": 0.126, "cells": 123, "mean_from_the_stack_with_no_layer": -1.419}, "r2SCAN": {"vacuum_step_hafnia_less_silica_eV": -1.264, "slab_gap_eV": 3.383, "highest_filled_state_shares": {"Si": 0.05, "O": 0.91, "Hf": 0.0, "Ga": 0.0, "Cs": 0.04}, "lowest_empty_state_shares": {"Si": 0.0, "O": 0.38, "Hf": 0.59, "Ga": 0.02, "Cs": 0.01}, "threshold_shift_V": -0.337, "largest_force_left_eV_per_angstrom": 0.239, "dopants": {"Cs": {"effective_coordination_number": 5.93, "oxygen_bond_angstrom": 3.081, "share_of_its_oxygens_on_Si": 0.52, "share_of_its_oxygens_on_Hf": 0.55}, "Ga": {"effective_coordination_number": 4.29, "oxygen_bond_angstrom": 1.882, "share_of_its_oxygens_on_Si": 0.0, "share_of_its_oxygens_on_Hf": 1.0}}, "Si_O_Si_bridges": 47, "oxygens_on_one_Si": 3, "O_O_bonds": 0}, "structure_from_the_learned_potentials": {"cell_angstrom": [10.5, 10.5, 30.0], "elements": "Si Si Si Si O Si O O O O O O O O Si O Si O O O O Si Si O Si O Si Si O Si O Si O O Si O O Si Si O Si O O O Si O Si O O O O O O O O Si O O O Si O O O O O O Si O O O Si O O O O Hf Hf Hf O O Hf O Hf O Hf O O Hf O O Hf Hf O O Hf Hf O O Hf Hf O O O O Hf O O Hf O Hf O O Hf O O O O O O O Hf O O O O Hf Hf O O O O O Hf Hf O O O O O O O O Hf Hf Ga O O Cs Cs Ga Cs Cs Cs Cs O O O O", "tags": "10110101010010101001100110010000001010010001110011011111001011010101111012222222211112211112212111111122111221212121221211121121221112221212222211111111111111", "positions_angstrom": [[5.241, 9.905, 11.747], [0.029, 0.477, 6.253], [3.926, 1.907, 11.529], [1.346, 1.136, 9.89], [0.359, 4.674, 5.614], [9.264, 2.542, 11.069], [9.82, 3.483, 7.636], [8.72, 1.435, 12.012], [0.684, 6.24, 7.824], [6.819, 9.759, 12.032], [0.181, 1.954, 5.602], [3.672, 9.9, 7.906], [10.428, 7.573, 10.048], [10.15, 7.222, 5.625], [4.449, 3.897, 9.587], [7.643, 7.976, 5.703], [10.314, 6.182, 9.183], [6.54, 6.491, 7.501], [8.519, 3.264, 5.333], [4.905, 10.167, 10.187], [10.199, 6.413, 12.42], [5.299, 6.483, 8.513], [2.772, 0.63, 7.304], [4.937, 2.531, 10.389], [8.048, 9.027, 11.144], [7.267, 3.893, 7.556], [9.726, 9.904, 8.774], [3.084, 4.658, 12.348], [4.418, 3.445, 8.005], [9.18, 8.419, 6.13], [9.658, 9.838, 5.454], [4.358, 3.107, 6.434], [4.987, 6.878, 5.422], [2.139, 1.494, 8.532], [0.178, 4.964, 11.814], [1.559, 10.446, 6.462], [4.264, 8.707, 12.32], [0.732, 6.16, 6.194], [6.57, 6.749, 5.913], [5.276, 7.987, 9.039], [3.713, 6.039, 6.085], [9.44, 8.628, 7.749], [3.912, 6.239, 7.689], [3.24, 4.326, 10.587], [4.151, 9.109, 9.229], [3.302, 6.328, 11.989], [8.556, 4.02, 8.51], [9.779, 0.637, 7.698], [4.728, 0.79, 12.431], [7.627, 7.558, 10.848], [2.232, 6.563, 5.692], [0.243, 2.182, 10.408], [5.43, 5.245, 9.58], [9.46, 8.985, 12.11], [8.345, 3.131, 9.838], [0.013, 7.834, 11.67], [7.074, 5.351, 5.262], [8.817, 5.601, 8.833], [9.484, 3.903, 12.026], [9.993, 3.36, 6.025], [0.475, 5.117, 10.226], [2.55, 1.147, 11.018], [3.708, 4.437, 5.737], [0.624, 10.178, 9.642], [3.584, 1.677, 6.345], [1.469, 4.438, 12.596], [7.146, 3.866, 5.931], [3.616, 3.026, 12.65], [2.982, 8.334, 10.063], [8.508, 9.936, 9.837], [3.02, 7.858, 11.626], [5.812, 2.971, 5.701], [2.417, 5.868, 18.73], [0.731, 6.677, 24.685], [7.734, 6.677, 24.678], [4.234, 0.058, 23.207], [5.983, 2.723, 24.308], [7.734, 0.06, 23.209], [5.984, 4.193, 22.915], [9.486, 6.722, 22.722], [9.483, 2.722, 24.314], [5.394, 6.043, 18.873], [1.958, 9.468, 19.47], [6.303, 8.391, 17.532], [0.787, 4.532, 18.048], [5.985, 6.721, 22.722], [9.484, 4.194, 22.924], [2.998, 3.801, 15.572], [1.84, 9.49, 17.46], [0.599, 5.409, 21.084], [5.887, 7.885, 19.409], [7.734, 5.308, 23.204], [7.73, 3.87, 24.735], [7.728, 0.379, 21.112], [0.734, 5.31, 23.21], [8.605, 1.841, 17.96], [4.496, 2.814, 20.15], [3.854, 5.369, 20.993], [9.63, 1.01, 20.655], [2.348, 6.61, 20.583], [9.897, 5.861, 18.698], [2.316, 1.94, 15.895], [2.48, 1.474, 22.725], [2.482, 9.446, 22.924], [6.131, 10.423, 17.506], [0.984, 0.114, 20.985], [2.631, 0.856, 18.942], [0.732, 0.06, 23.21], [5.985, 1.47, 22.724], [4.042, 4.527, 19.037], [2.48, 6.725, 22.726], [0.518, 2.62, 20.91], [4.234, 5.309, 23.206], [2.174, 3.431, 19.071], [4.235, 6.675, 24.68], [4.072, 0.488, 21.156], [9.483, 9.445, 22.918], [4.234, 3.868, 24.733], [3.462, 8.232, 19.942], [5.984, 9.443, 22.918], [5.846, 1.198, 20.523], [9.783, 3.303, 17.367], [8.691, 2.674, 19.912], [0.733, 1.428, 24.685], [4.277, 4.126, 17.009], [9.414, 6.807, 20.424], [2.483, 2.722, 24.31], [5.684, 9.964, 19.448], [7.732, 9.119, 24.735], [0.73, 9.12, 24.736], [8.291, 5.203, 21.009], [1.516, 4.864, 16.266], [2.553, 1.992, 20.576], [2.482, 7.973, 24.312], [4.234, 9.117, 24.734], [0.734, 3.87, 24.738], [6.607, 1.682, 18.596], [7.734, 1.428, 24.684], [0.695, 7.976, 20.119], [4.233, 1.426, 24.679], [2.484, 4.195, 22.921], [9.483, 1.474, 22.728], [5.984, 7.971, 24.308], [9.482, 7.972, 24.308], [9.683, 3.944, 20.909], [9.699, 0.428, 18.742], [7.781, 7.798, 19.943], [6.786, 5.518, 12.24], [7.387, 5.223, 17.092], [2.753, 0.616, 17.058], [9.608, 8.56, 16.732], [6.917, 1.799, 13.981], [0.699, 0.713, 13.412], [3.635, 7.472, 15.932], [3.575, 4.918, 14.007], [1.521, 8.292, 12.168], [7.808, 0.576, 16.564], [4.475, 0.182, 16.576]]}, "structure_after_r2SCAN": {"cell_angstrom": [10.5, 10.5, 30.0], "elements": "Si Si Si Si O Si O O O O O O O O Si O Si O O O O Si Si O Si O Si Si O Si O Si O O Si O O Si Si O Si O O O Si O Si O O O O O O O O Si O O O Si O O O O O O Si O O O Si O O O O Hf Hf Hf O O Hf O Hf O Hf O O Hf O O Hf Hf O O Hf Hf O O Hf Hf O O O O Hf O O Hf O Hf O O Hf O O O O O O O Hf O O O O Hf Hf O O O O O Hf Hf O O O O O O O O Hf Hf Ga O O Cs Cs Ga Cs Cs Cs Cs O O O O", "tags": "10110101010010101001100110010000001010010001110011011111001011010101111012222222211112211112212111111122111221212121221211121121221112221212222211111111111111", "positions_angstrom": [[5.24, 9.944, 11.751], [0.029, 0.477, 6.253], [3.856, 1.88, 11.555], [1.352, 1.102, 9.885], [0.359, 4.674, 5.614], [9.34, 2.565, 11.058], [9.82, 3.483, 7.636], [8.745, 1.445, 11.946], [0.684, 6.24, 7.824], [6.807, 9.77, 12.052], [0.181, 1.954, 5.602], [3.672, 9.9, 7.906], [10.414, 7.586, 10.033], [10.15, 7.222, 5.625], [4.486, 3.884, 9.558], [7.643, 7.976, 5.703], [10.311, 6.189, 9.176], [6.54, 6.491, 7.501], [8.519, 3.264, 5.333], [4.978, 10.197, 10.173], [10.17, 6.444, 12.389], [5.299, 6.483, 8.513], [2.772, 0.63, 7.304], [4.892, 2.557, 10.449], [7.995, 9.07, 11.093], [7.267, 3.893, 7.556], [9.726, 9.904, 8.774], [3.157, 4.855, 12.069], [4.418, 3.445, 8.005], [9.18, 8.419, 6.13], [9.658, 9.838, 5.454], [4.358, 3.107, 6.434], [4.987, 6.878, 5.422], [2.139, 1.494, 8.532], [0.249, 5.015, 11.818], [1.559, 10.446, 6.462], [4.194, 8.789, 12.298], [0.732, 6.16, 6.194], [6.57, 6.749, 5.913], [5.193, 7.957, 9.092], [3.713, 6.039, 6.085], [9.44, 8.628, 7.749], [3.912, 6.239, 7.689], [3.227, 4.353, 10.465], [4.161, 9.165, 9.238], [3.132, 6.49, 11.653], [8.556, 4.02, 8.51], [9.779, 0.637, 7.698], [4.742, 0.829, 12.436], [7.529, 7.642, 10.699], [2.232, 6.563, 5.692], [0.299, 2.204, 10.385], [5.464, 5.222, 9.558], [9.365, 8.972, 12.079], [8.383, 3.187, 9.875], [-0.035, 7.882, 11.646], [7.074, 5.351, 5.262], [8.817, 5.601, 8.833], [9.638, 3.872, 12.08], [9.993, 3.36, 6.025], [0.478, 5.134, 10.221], [2.556, 1.044, 10.995], [3.708, 4.437, 5.737], [0.605, 10.169, 9.643], [3.584, 1.677, 6.345], [1.602, 4.674, 12.585], [7.146, 3.866, 5.931], [3.356, 2.957, 12.632], [2.88, 8.588, 10.032], [8.488, 9.987, 9.807], [2.915, 8.042, 11.552], [5.812, 2.971, 5.701], [3.344, 5.798, 17.821], [1.578, 6.635, 23.783], [8.581, 6.635, 23.776], [5.08, 0.016, 22.305], [6.83, 2.681, 23.406], [8.58, 0.018, 22.307], [6.83, 4.151, 22.013], [10.332, 6.68, 21.82], [10.329, 2.68, 23.412], [6.312, 5.918, 17.946], [3.109, 9.454, 18.879], [7.197, 8.276, 16.659], [1.621, 4.496, 17.248], [6.831, 6.679, 21.82], [10.331, 4.152, 22.022], [3.684, 3.611, 14.755], [2.882, 9.316, 16.882], [1.461, 5.357, 20.182], [6.772, 7.765, 18.54], [8.581, 5.266, 22.302], [8.576, 3.828, 23.833], [8.566, 0.313, 20.213], [1.58, 5.268, 22.308], [9.361, 1.87, 17.105], [5.34, 2.714, 19.304], [4.745, 5.253, 20.106], [10.46, 0.97, 19.748], [3.253, 6.494, 19.682], [10.802, 5.922, 17.821], [3.051, 1.794, 15.269], [3.327, 1.432, 21.823], [3.329, 9.404, 22.022], [7.019, 10.296, 16.623], [1.823, 0.119, 20.132], [3.479, 0.854, 18.132], [1.578, 0.018, 22.308], [6.832, 1.428, 21.822], [4.954, 4.422, 18.123], [3.326, 6.682, 21.824], [1.309, 2.615, 19.961], [5.08, 5.267, 22.304], [3.041, 3.415, 18.237], [5.082, 6.633, 23.778], [4.838, 0.307, 20.215], [10.329, 9.403, 22.016], [5.081, 3.826, 23.831], [4.531, 8.044, 19.18], [6.831, 9.4, 22.016], [6.66, 1.079, 19.613], [10.573, 3.323, 16.557], [9.44, 2.631, 19.082], [1.579, 1.386, 23.783], [5.095, 3.939, 16.099], [10.337, 6.822, 19.568], [3.33, 2.68, 23.408], [6.534, 9.845, 18.553], [8.578, 9.077, 23.833], [1.577, 9.078, 23.834], [9.157, 5.221, 20.107], [2.292, 4.765, 15.46], [3.367, 2.015, 19.711], [3.329, 7.931, 23.41], [5.081, 9.075, 23.832], [1.58, 3.828, 23.836], [7.38, 1.598, 17.725], [8.58, 1.385, 23.782], [1.709, 7.973, 19.36], [5.079, 1.384, 23.777], [3.33, 4.153, 22.019], [10.329, 1.431, 21.826], [6.83, 7.929, 23.406], [10.329, 7.929, 23.406], [10.467, 3.911, 20.014], [10.489, 0.467, 17.828], [8.69, 7.769, 19.072], [6.971, 5.544, 12.055], [8.341, 5.434, 16.013], [3.64, 0.456, 16.312], [10.641, 8.562, 16.134], [6.92, 2.11, 13.761], [0.645, 1.01, 13.561], [4.424, 7.329, 15.285], [4.266, 5.011, 13.288], [1.434, 8.417, 12.17], [8.646, 0.588, 15.686], [5.353, 0.092, 15.723]]}, "run_times": ["melt and quench of 2 cells with the learned potential PET-MAD, 64 runs (158 atoms): 3,193 to 6,081 s each on 4 vCPUs (AMD EPYC).", "r²SCAN relaxation, 125 runs (158 atoms): 126 to 1,366 s each on 16 vCPUs (AMD EPYC, Intel Xeon).", "HSE06 single point, 4 runs (158 atoms): 643 to 978 s each on 16 vCPUs (AMD EPYC, Intel Xeon)."]}